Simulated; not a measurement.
{"formula": "CaRuRhC2", "space_group": "I-4m2", "property": "Mössbauer parameters", "of": {"nucleus": "99Ru"}, "method": {"name": "r²SCAN", "program": "dft", "known_error": "In our tests its isomer shifts missed 11 measured ones by 0.06 mm/s on average, of a range of 1.9."}, "notes": ["The parameters are for atoms at rest. Velocities are for the γ ray of 89.4 keV. The coupling is eQVzz, for the excited level's tabulated quadrupole moment Q of +231 mb (Stone, IAEA, INDC(NDS)-0833, 2021).", "The isomer shift is against Ru metal, from the density at the nucleus by a straight line that is fitted to the measured shifts of 11 sites. Four of those are complex ions, which we calculated in salts of our own choice. We haven't compared this nucleus's calculated couplings with measured ones."], "values": {"sites": {"Ru": {"isomer_shift_mm_per_s": -0.3, "quadrupole_coupling_mm_per_s": 0.62, "Vzz_1e21_V_per_m2": 8.0, "asymmetry": 0, "Vzz_axis": "along c"}}}, "structure": {"cell": {"a": 3.721, "c": 10.141}, "sites": [["Ca", "2a", 0, 0, 0], ["Ru", "2c", 0, 0.5, 0.25], ["Rh", "2d", 0, 0.5, 0.75], ["C", "4e", 0, 0, 0.3392]], "relaxed_in": "r²SCAN", "starting_structure": "a guess, made by putting other elements into a known structure and scaling its cell"}, "ground_state": {"method": "r²SCAN", "program": "dft", "energy_above_hull_meV_per_atom": 276, "magnetic_order": "none"}, "notes_on_the_results": {"notes": ["By Löwdin's projections, Ru's d orbitals hold 7.18 electrons, and dxy + dx²−y² − (dxz + dyz)/2 − dz² is −0.35, with z along the axis of Vzz. These counts move charge from anions to cations, so they compare only between sites with like neighbours, and to about 0.03 electron. A positive imbalance makes Vzz more positive, but uneven p orbitals, which aren't counted, often outweigh it."]}, "run_times": {"this_property": ["r²SCAN single point with electric field gradients (5 atoms, 6,561 k-points): 11 s on 16 vCPUs (AMD EPYC).", "r²SCAN single point with electric field gradients (5 atoms, 3,087 k-points): 22 s on 4 vCPUs (AMD EPYC).", "r²SCAN single point (5 atoms, 1,200 k-points): 12 s on 4 vCPUs (AMD EPYC).", "Together these used 5.2 vCPU-minutes."]}}